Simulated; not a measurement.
{"material": "amorphous W₆₇Ni₃₃", "nominal_atomic_percent": {"Ni": 33.0, "W": 67.0}, "how_its_cells_were_made": "The learned potential PET-MAD-S 1.6 cooled 6 melts of about 100 atoms (starting temperature 2500 to 2800 K) at 20 to 22 K/ps, with its pressure corrected to DFT's, to 45% of their starting temperature, and then to 300 K in a few ps. VASP, in r²SCAN at one k-point, without spin, then relaxed each glass's atoms and volume at 0 K. So fast a quench leaves more disorder than a real glass has, and the composition may really crystallise or unmix.", "cell": "Number 3 of 6. One cell's values scatter about the glass's.", "atoms_in_the_cell": {"Ni": 33, "W": 67}, "structure": {"method": "A learned potential's quench, relaxed in r²SCAN by VASP.", "cubic_cell_side_angstrom": 11.273, "positions_angstrom": {"Ni": [[4.41, 10.77, 3.15], [0.46, 3.93, 7.78], [6.34, 6.15, 4.91], [10.04, 11.13, 8.33], [1.17, 3.08, 5.61], [1.68, 9.87, 6.14], [8.16, 7.01, 9.41], [6.37, 10.96, 6.59], [10.12, 5.11, 3.58], [5.74, 3.4, 3.61], [9.47, 5.0, 8.13], [3.86, 1.83, 2.9], [5.45, 1.81, 7.6], [9.05, 7.29, 7.32], [5.61, 8.35, 8.23], [7.4, 3.39, 7.84], [3.35, 3.32, 4.71], [1.51, 2.55, 3.28], [5.92, 6.36, 9.65], [9.17, 4.81, 1.22], [0.03, 1.45, 0.24], [6.22, 8.76, 10.5], [8.99, 9.24, 4.3], [0.78, 5.99, 9.05], [0.98, 10.19, 8.6], [3.96, 5.62, 4.43], [7.15, 7.86, 3.43], [10.54, 4.51, 5.81], [9.48, 1.65, 9.84], [7.74, 5.46, 3.12], [8.71, 0.66, 3.68], [10.76, 1.03, 2.46], [4.74, 2.34, 0.87]], "W": [[1.97, 8.04, 7.84], [4.97, 11.17, 0.33], [10.59, 9.17, 6.51], [7.97, 4.41, 10.18], [2.37, 7.43, 5.28], [4.29, 7.13, 0.42], [0.86, 1.59, 9.15], [8.92, 11.09, 6.04], [5.36, 3.99, 6.02], [8.49, 3.09, 3.15], [4.91, 1.21, 5.16], [11.1, 10.67, 4.29], [1.98, 0.35, 2.12], [7.02, 5.93, 7.45], [0.16, 6.37, 1.7], [2.63, 5.08, 6.73], [7.62, 11.07, 10.94], [3.41, 4.27, 2.18], [1.37, 8.03, 10.78], [1.85, 5.34, 0.13], [2.18, 2.59, 0.46], [8.93, 6.86, 5.02], [10.55, 10.55, 10.64], [2.22, 9.57, 3.74], [1.98, 11.03, 10.8], [8.18, 4.36, 5.5], [10.58, 8.25, 9.02], [1.35, 5.07, 4.07], [4.67, 4.54, 11.05], [2.93, 2.46, 7.19], [0.01, 3.6, 1.79], [7.98, 9.4, 8.45], [3.29, 9.37, 1.25], [2.45, 0.79, 4.89], [6.73, 10.41, 4.11], [7.37, 1.91, 5.56], [8.78, 8.68, 11.18], [2.36, 3.9, 9.32], [6.93, 8.5, 5.97], [10.08, 6.27, 10.73], [7.18, 6.61, 0.57], [0.45, 0.68, 6.68], [5.46, 5.97, 2.46], [7.75, 0.93, 8.24], [2.52, 7.05, 2.53], [0.27, 9.37, 1.61], [8.93, 2.06, 0.86], [9.77, 2.43, 7.35], [5.63, 10.84, 8.96], [6.75, 3.84, 1.3], [9.2, 7.44, 2.26], [6.5, 2.19, 10.29], [3.19, 11.25, 7.75], [10.89, 3.8, 10.29], [3.4, 6.4, 9.24], [5.03, 4.19, 8.51], [8.97, 10.38, 1.93], [4.28, 9.64, 5.88], [0.02, 7.76, 4.08], [10.4, 2.15, 4.71], [3.84, 1.62, 9.82], [4.6, 6.85, 6.61], [4.67, 8.16, 3.79], [0.14, 6.5, 6.68], [6.5, 1.09, 2.3], [6.23, 9.31, 1.66], [3.63, 9.27, 9.67]]}}, "density": {"method": "The volume that VASP's r²SCAN gave after the learned potential's quench.", "known_error": "Against 31 measured amorphous metals it was 3% high on average, and its root-mean-square error in a change was 9%.", "g_per_cm3": 16.5}, "resistivity": {"method": "Calculated by the Kubo–Greenwood formula, in r²SCAN without spin, by our plane-wave PAW DFT code, at 500 eV on a shifted 3×3×3 mesh. The formula's delta function is broadened to a half-width of 0.1 eV at 1/e of its height. The conductivity is averaged over the axes. The structure is VASP's relaxed one, with no thermal motion, so the temperature enters only by the Fermi function. Spin–orbit coupling, localisation beyond the cell, and a real sample's impurities, voids and surfaces are left out.", "known_error": "It narrowly missed our bar on 93 measured amorphous metals with under 40% of Mn, Fe and Co. It was about 10% low on average, and the root-mean-square error of the logarithm was 26% (32% among films), against 53% for one constant. By a split made afterwards, the 71 that are based on transition metals give 21% against 28%, with 83% of clearly different pairs in the right order, where our bar is 85%. All ten that measure over 300 µΩ cm came out at 0.4 to 0.7 of that. Only one of the 93 held nitrogen, and none was a boride or phosphide of an early transition metal.", "cautions": ["Some of these results are doubtful; see the notes after them."], "at_300_k_microohm_cm": 140.0, "at_other_broadenings_microohm_cm": {"0.05 eV": 153.0, "0.2 eV": 133.0, "0.4 eV": 128.0}, "notes_on_the_results": {"cautions": ["In this cell, the program found no broadening at which the conductivity is level at 300 K.", "Among the checked alloys that were calculated at 100 to 200 µΩ cm, one constant did as well as this method (22%), so a small difference from another such alloy may not be real."]}}, "density_of_states": {"method": "Our sums over the same levels, in r²SCAN without spin, by our plane-wave PAW DFT code, each broadened by exp(−x²/s²) with s = 0.15 eV, and counting both spins.", "known_error": "It wasn't checked against measurements. A measured Sommerfeld coefficient is larger than the bare one, by the electrons' coupling to vibrations and spins.", "at_the_fermi_level_per_ev_and_atom": 0.78}, "run_times": ["r²SCAN ground state and Kubo–Greenwood sums in our DFT code (100 atoms): 274 s on 16 vCPUs (AMD EPYC)."]}